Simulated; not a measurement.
{"formula": "Pd5InBi", "space_group": "P4/mmm", "property": "optical response and colour of a metal", "method": {"name": "r²SCAN", "program": "dft", "known_error": "In our tests on 21 metals, its reflectance near 633 nm missed the measured one by 4 percentage points in the median, but by 19 to 28 in copper, TiN and AuAl₂, and in an earlier test by 38 in VN."}, "notes": ["The spectrum is that of independent particles, without local fields or spin–orbit coupling. The free electrons' damping isn't calculated, but taken as 0.1 eV. The transitions between bands are smeared by 0.1 eV, and their lifetimes, which would smooth peaks and dips, are left out.", "A reflectance is a flat surface's at normal incidence, and the colour is that of its mirror reflection in daylight. They and ε are means over polarisations. The film is free-standing and has that mean ε, and the sunlight is AM1.5G. The sphere is far smaller than the wavelength, and a value for a range is a mean over photon energy.", "The lowest plasmon is taken as the first energy at which ε₁ rises through zero with an ε₂ under 2, or under 5 if that zero is sharp. The strongest peak of energy loss can lie far higher. Over 8 eV ε₁ often grazes zero, so the plasmon can be many eV wide, and another zero could have counted. Its energy hasn't been tested against measurement."], "structure": {"cell": {"a": 4.044, "c": 7.67}, "sites": [["Pd", "1a", 0, 0, 0], ["Pd", "4i", 0, 0.5, 0.2549], ["In", "1c", 0.5, 0.5, 0], ["Bi", "1b", 0, 0, 0.5]], "relaxed_in": "r²SCAN", "starting_structure": "a calculated one from the Alexandria database"}, "values": {"unscreened_plasma_energy_of_free_electrons_eV": 3.77, "least_unscreened_plasma_energy_over_polarisations_eV": 3.36, "polarisation_of_plasmon_and_onset": "along c", "lowest_plasmon_eV": 9.49, "interband_onset_eV": null, "reflectance_percent": {"450 nm": 59, "550 nm": 65, "633 nm": 69, "650 nm": 69}, "permittivity_at_633_nm": {"ε1": -14, "ε2": 22}, "interband_ε2": {"0.5 eV": 28, "0.75 eV": 75, "1 eV": 58, "1.25 eV": 47, "1.5 eV": 40, "2 eV": 21, "3 eV": 9.6, "5 eV": 5.3}, "plasmonic_quality_−ε1/ε2_at_633_nm": 0.62, "colour_CIELAB": {"L*": 85, "a*": 1, "b*": 6, "C*": 6}, "sunlight_absorbed_by_an_opaque_piece_percent": 34, "daylight_through_a_10_nm_film_percent": 23, "width_of_hyperbolic_range_eV": 0.0, "absorption_of_a_small_sphere_in_water_um2_per_um3": {"400 to 700 nm": 18, "700 to 1350 nm": 3.2}, "mean_interband_ε2_from_800_to_2500_nm": 54}, "ground_state": {"method": "r²SCAN", "program": "dft", "energy_above_hull_meV_per_atom": 14, "magnetic_order": "none"}, "notes_on_the_results": {"notes": ["The free electrons' plasma energy is 3.77 eV (3.4 across c and 4.5 along c). The plasmon is given for light polarised along c, where the crystal conducts best. That polarisation's ε₁ first rises through zero at 0.51 eV, but with an ε₂ of 59 that is too damped to count as a plasmon. The lowest zero that is sharp, or has little loss, is the plasmon at 9.49 eV.", "Up to 8 eV, the mean ε₂ of the transitions between bands has a local peak of 88 at 0.8 eV. For light polarised along c, the ε₂ of the transitions between bands is already over 1 at 0.3 eV, the lowest energy that is looked at, so no onset is given. A clear window, in which it stays under 1 just above the plasmon, is looked for only where the plasmon lies under 5 eV.", "The absorption of a small sphere of it in water has no strong, clear peak between 0.5 and 5 eV, but rises to 77 μm² per μm³ by 5 eV. The sphere's plasmon needs ε₁ near −3.5 and a small ε₂.", "From 6.71 eV to 7.79 eV, ε₁ is negative for one polarisation and positive for another, and that is the widest of several such stretches. But to count as hyperbolic it has to be larger in size than ε₂ in both, and no such range is 0.05 eV wide. Within that stretch it comes nearest at 7.31 eV, where ε is 0.26 + 3.4i across c and −0.24 + 3.1i along c."]}, "run_times": {"this_property": ["r²SCAN single point with independent-particle optics (7 atoms, 486 k-points, 123 bands, k·p interpolation between the k-points): 1.7 min on 4 vCPUs (AMD EPYC)."]}}